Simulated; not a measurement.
{"formula": "EuMgNiH4", "space_group": "P2_13", "property": "band gap and magnetic moments under pressure", "method": {"name": "r²SCAN, from cells of slightly less and more volume with the shape and atoms relaxed, at 0 K", "program": "dft", "known_error": "In our tests of r²SCAN on nine mostly stiff crystals without moments, the gap's dE/d ln V was on average 1.0 eV from the measured one and its dE/dP 7 meV per GPa, though a soft crystal's error per GPa can be many times that, and those tests say nothing of a magnet's slopes."}, "notes": ["The remaining notes are on the crystal's structure and ground state.", "r²SCAN can make the volume of a compound of divalent Eu 5% too small.", "r²SCAN puts europium's filled 4f states too high, so the real gap may be much wider than r²SCAN's.", "r²SCAN can choose the wrong magnetic order, or give one to a crystal that really has none."], "values": {"gap_slope_with_pressure_meV_per_GPa": -20.9, "gap_slope_with_log_volume_eV": 1.14, "least_direct_gap_slope_with_log_volume_eV": 1.03, "log_moment_slope_with_log_volume": 0.04, "hydrostatic_bulk_modulus_GPa": 54.4}, "structure": {"cell": {"a": 6.781}, "sites": [["Eu", "4a", 0.3454, 0.3454, 0.3454], ["Mg", "4a", 0.6535, 0.6535, 0.6535], ["Ni", "4a", 0.0577, 0.0577, 0.0577], ["H", "4a", 0.9224, 0.9224, 0.9224], ["H", "12b", 0.0475, 0.5751, 0.2346]], "relaxed_in": "r²SCAN", "starting_structure": "a measured one from the Crystallography Open Database"}, "ground_state": {"method": "r²SCAN", "program": "dft", "energy_above_hull_meV_per_atom": 0, "band_gap_eV": 0.69, "magnetic_order": "ferromagnetic"}, "notes_on_the_results": {"notes": ["With 2% less and more volume (steps of 0.02 in ln V), and the shape and atoms relaxed, in the same magnetic order, the pressure changes by +1.15 and −1.03 GPa, which is a bulk modulus of 54.4 GPa.", "The r²SCAN gap changes by −23 meV when squeezed and by +22 meV when stretched, so dE/d ln V is 1.14 eV and dE/dP is −20.9 meV per GPa.", "The least direct gap changes by −21 meV when squeezed and by +20 meV when stretched, so its dE/d ln V is 1.03 eV and its dE/dP is −19.0 meV per GPa.", "The integral of the spin density's size, which is 1.02 μB per atom, changes by −0.07% when squeezed and by +0.09% when stretched, so d ln m/d ln V is 0.04. The net moment doesn't change."]}, "run_times": {"this_property": ["r²SCAN relaxation in a fixed cell, 3 runs (28 atoms, 128 k-points, spin-polarised): from 35 s (3 steps) to 54 s (5 steps) on 16 vCPUs (AMD EPYC), summing to 2.4 min.", "r²SCAN single point with band energies, 3 runs (28 atoms, 128 k-points, bands at 19 k-points, spin-polarised): 24 to 26 s each on 16 vCPUs (AMD EPYC), summing to 75 s.", "Together these used 58 vCPU-minutes."]}}